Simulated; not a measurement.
{"material": "amorphous Si₀.₉Y₀.₁O₁.₉₅ on Ge", "family": "amorphous insulators on silicon, germanium and other cubic channels", "design": {"channel": "Ge", "host": "Si", "guest": "Y", "share": 0.1, "nitrogen": 0}, "what": "band alignment of amorphous Si₀.₉Y₀.₁O₁.₉₅ and Ge(001), as the mean of 10 stacks", "method": "A stack is periodic, with two abrupt interfaces on Ge(001), and has no native oxide, interlayer, hydrogen or fixed charge. The insulator has just enough extra anions to take the electrons of the faces' cut bonds. The insulator was melted and quenched between the faces by the learned potential PET-MAD, with every mass set to 25 u, under restraints that keep the channel whole, its back bonds free of anions, the anions apart and the film unpolarised. Then r²SCAN relaxed it for up to about eight steps at one k-point, with the channel's inner planes held, and lined up the two sides by the potentials at their atoms. The insulator's edges are medians over 6 cells of the glass alone, which PET-MAD quenched and r²SCAN relaxed. They are from PBE0 with 1/ε∞ of exact exchange, in one snapshot of PET-MAD's zero-point and 300 K vibrations. The channel's edges are HSE06's at r²SCAN's lattice, with the valence edge raised as spin–orbit coupling raises r²SCAN's. The code is our DFT code, but for the channel's lattice and spin–orbit shift and the glass's ε∞, which are VASP's. The optical permittivity is from r²SCAN in VASP.", "check_against_measurements": {"summary": "This method failed its check, against internal photoemission from one group on 12 channels and photoemission from seven groups on silicon. Between channels, a change in the insulator's conduction edge over the channel's valence edge was 0.68 eV off (root mean square), where 0.5 was allowed and predicting no change gives 0.70. A change of insulator was 0.69 eV off for electrons, against 0.64, and 0.87 for holes, against 0.92. Without silica, both were about twice as far off as predicting no change. Against internal photoemission, the conduction edges of insulators other than silica lay 0.5 eV too low on silicon, on average, and 0.5 eV too high on germanium. Barriers for holes were 0.7 eV too high on average, and Al₂O₃'s and HfO₂'s on silicon 0.9 to 2.3 eV too high. Nine of the alloy channels weren't compared, SiGe among them. The channel's gap, which the barrier for electrons subtracts, is unchecked, as are the density, the permittivity and the bonds.", "properties": {}}, "caveats": ["The potential feels no long-range field, and it sets where the ions near the interface end up, and so the interface's dipole. Melting eight pairs again in r²SCAN moved their mean barriers by up to 0.7 eV, and the standard errors leave that out.", "A stack has a gap if r²SCAN gives it over 0.3 eV at its one k-point. The others are averaged in, and the mean is unsound if they are the majority.", "By our own rule, a cell is partly crystallised if its cations' strongest Bragg peak is over half a perfect crystal's. Glassy ones have 0.15 to 0.4 of it, and some lie between.", "The hybrid's gaps of these glasses can miss those of real films by about 2 eV either way. Silica's is 9.9 eV against a measured 8.9 (Afanas'ev and Stesmans, 2000)."], "percent_of_stacks_with_a_gap": 60.0, "channel_gap_ev": 0.618, "values": {"electron_barrier_ev": 4.234, "hole_barrier_ev": 4.007, "insulator_gap_ev": 8.859, "density_g_cm3": 2.461, "optical_permittivity": 2.251}, "standard_errors_of_sampling": {"electron_barrier_ev": 0.31, "hole_barrier_ev": 0.258, "insulator_gap_ev": 0.331, "density_g_cm3": 0.036, "optical_permittivity": 0.026}, "standard_deviation_between_stacks_ev": 0.621, "with_the_glass_edges_from": {"r2scan": {"electron_barrier_ev": 3.205, "hole_barrier_ev": 1.606}, "hse06": {"electron_barrier_ev": 3.463, "hole_barrier_ev": 2.444}, "dielectric_dependent_pbe0_at_rest": {"electron_barrier_ev": 4.42, "hole_barrier_ev": 4.117}}, "partly_crystallised_but_counted_with_the_rest": {"stacks": "0 of 10", "cells_of_the_glass": "0 of 6"}, "definitions": "The barrier for holes is the channel's valence edge less the insulator's, and that for electrons is the insulator's conduction edge less the channel's. By our own rule, the glass's valence edge passes over one filled level for every 20 anions, which in oxides usually puts it 0.2 to 0.7 eV under the highest, and with nitrogen can put it further. Its conduction edge passes over up to as many empty levels that are spread over fewer than ten atoms.", "run_times": ["r²SCAN and HSE06 on the channel's crystal in our DFT code (8 atoms): 44 s on 16 vCPUs (Intel Xeon).", "melt, quench and vibrations of the glass with PET-MAD, 6 runs (115 atoms): 2,351 to 2,452 s each on 4 vCPUs (AMD EPYC).", "r²SCAN relaxation of the glass in our DFT code, 6 runs (115 atoms): 103 to 440 s each on 16 vCPUs (AMD EPYC).", "levels of the glass in our DFT code, once with HSE06 and twice with dielectric-dependent PBE0, 6 runs (115 atoms): 226 to 365 s each on 16 vCPUs (AMD EPYC).", "melt and quench of the insulator on the channel with PET-MAD, 10 runs (237 atoms): 557 to 1,557 s each on 16 vCPUs (AMD EPYC, Intel Xeon).", "r²SCAN relaxation of the stack in our DFT code, 10 runs (237 atoms): 223 to 497 s each on 16 vCPUs (AMD EPYC, Intel Xeon)."]}